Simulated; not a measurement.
{"formula": "Gd3ReO7", "space_group": "Cmcm", "property": "phonon spectrum", "method": {"name": "harmonic phonons by finite displacements in r²SCAN", "program": "Our DFT code for the forces and phonopy 4.13 for the interpolation, with our own scripts for the force constants and sums", "known_error": "In our tests of r²SCAN, 11 of 136 crystals with a measured structure had an imaginary mode, and in 7 crystals whose lowest mode was at 20i to 73i cm⁻¹, VASP's lay within 9 cm⁻¹ of it."}, "notes": ["The force constants are from frozen waves at 6 distinct wavevectors, on a superlattice that is at least 12 Å across.", "Its magnetic state has less symmetry than its space group, as has any distortion that comes with it, which can split modes, and where it makes two kinds of one named point, the softer is listed.", "The LO–TO splitting is from Born charges and ε∞ found by perturbation theory in our DFT code with PBEsol+U, on the crystal as relaxed in PBEsol+U, with a U of 2.5 eV on Re, so the longitudinal modes and the highest frequency are less sure than the rest.", "The zone's boundary is listed only where a wave doubles the cell.", "The dispersion's lines are in the reciprocal axes of the conventional cell, and run from Γ up to the wave that doubles the primitive cell. A point with * is interpolated, which is least sure for the lowest branches, and can make a real mode imaginary. At ζ = 0 the longitudinal modes have their shift for that direction.", "A negative frequency is an imaginary one.", "Wavevectors q are in the reciprocal axes of the conventional cell.", "The values leave out spin–orbit coupling.", "The remaining notes are on the crystal's structure and ground state.", "The magnetic orders were compared without spin–orbit coupling, which is strong on Re, and can change which is lowest.", "r²SCAN can choose the wrong magnetic order, or give one to a crystal that really has none."], "caution": "Some of these results are doubtful; see the notes after them.", "structure": {"cell": {"a": 10.603, "b": 7.307, "c": 7.51}, "sites": [["Gd", "4a", 0, 0, 0], ["Gd", "8g", 0.2237, 0.2976, 0.25], ["Re", "4b", 0, 0.5, 0], ["O", "4c", 0, 0.4163, 0.25], ["O", "8g", 0.1318, 0.0223, 0.25], ["O", "16h", 0.1276, 0.3118, 0.5376]], "relaxed_in": "r²SCAN", "starting_structure": "a measured one from the Crystallography Open Database"}, "values": {"has_imaginary_modes": true, "most_imaginary_frequency_cm-1": -81, "most_imaginary_at": "q = (1, 0, 0)", "highest_frequency_cm-1": 811, "optical_frequencies_at_gamma_cm-1": [-73, -71, 73, 84, 88, 94, 96, 103, 106, 122, 123, 131, 133, 133, 139, 146, 152, 163, 168, 176, 186, 190, 196, 222, 238, 241, 255, 260, 264, 283, 298, 298, 304, 311, 330, 331, 348, 357, 363, 366, 368, 380, 387, 387, 398, 434, 442, 457, 464, 481, 484, 494, 511, 519, 538, 571, 577, 593, 659, 662, 690, 745, 811], "frequencies_at_zone_boundary_cm-1": {"q = (1, 0, 0)": [-81, -72, 17, 77, 85, 85, 87, 90, 91, 93, 104, 108, 108, 111, 113, 117, 132, 133, 140, 145, 169, 169, 181, 189, 213, 216, 226, 241, 244, 249, 250, 268, 280, 287, 289, 292, 326, 349, 350, 353, 359, 368, 379, 392, 394, 397, 399, 404, 411, 442, 444, 460, 481, 517, 538, 542, 552, 572, 581, 581, 660, 662, 673, 685, 725, 809], "q = (1, 0, 1/2)": [-76, -76, 65, 65, 82, 82, 90, 90, 93, 93, 103, 103, 110, 110, 115, 115, 134, 134, 159, 159, 172, 172, 181, 181, 199, 199, 238, 238, 242, 242, 267, 267, 288, 288, 302, 302, 323, 323, 351, 351, 369, 369, 376, 376, 402, 402, 407, 407, 422, 422, 447, 447, 504, 504, 531, 531, 548, 548, 636, 636, 639, 639, 666, 666, 776, 776], "q = (1/2, 1/2, 0)": [-73, 11, 27, 42, 57, 69, 70, 98, 100, 101, 102, 104, 115, 118, 124, 126, 132, 135, 149, 151, 166, 166, 171, 197, 211, 219, 223, 241, 252, 254, 256, 263, 283, 287, 307, 316, 323, 334, 347, 362, 364, 365, 366, 380, 382, 399, 399, 404, 415, 440, 452, 458, 492, 495, 519, 529, 536, 566, 583, 591, 646, 660, 675, 697, 733, 810], "q = (0, 0, 1/2)": [-70, -70, 61, 61, 68, 68, 87, 87, 101, 101, 109, 109, 113, 113, 134, 134, 148, 148, 148, 148, 154, 154, 181, 181, 184, 184, 235, 235, 242, 242, 293, 293, 297, 297, 300, 300, 324, 324, 340, 340, 351, 351, 377, 377, 389, 389, 402, 402, 448, 448, 452, 452, 487, 487, 516, 516, 535, 535, 558, 558, 639, 639, 705, 705, 783, 783], "q = (1/2, 1/2, 1/2)": [-42, -42, 38, 38, 78, 78, 90, 90, 94, 94, 103, 103, 115, 115, 133, 133, 144, 144, 159, 159, 172, 172, 177, 177, 190, 190, 239, 239, 246, 246, 266, 266, 285, 285, 301, 301, 332, 332, 355, 355, 364, 364, 377, 377, 390, 390, 407, 407, 413, 413, 469, 469, 487, 487, 520, 520, 544, 544, 603, 603, 650, 650, 686, 686, 778, 778]}, "dispersion_cm-1": {"(ζ, 0, 0)": {"ζ = 0": [-73, -71, 0, 0, 0, 74, 84, 88, 94, 96, 103, 106, 122, 123, 131, 133, 133, 139, 146, 163, 168, 176, 181, 186, 193, 196, 222, 238, 241, 255, 260, 280, 283, 298, 304, 311, 330, 331, 334, 348, 363, 366, 368, 380, 387, 387, 398, 427, 434, 442, 457, 464, 481, 494, 511, 519, 530, 538, 571, 593, 659, 662, 665, 690, 745, 811], "ζ = 1/2*": [-77, -74, 44, 48, 65, 84, 87, 89, 95, 96, 97, 107, 113, 116, 121, 127, 128, 130, 149, 155, 156, 174, 181, 187, 204, 222, 227, 228, 234, 254, 269, 271, 285, 286, 298, 305, 327, 341, 343, 355, 359, 360, 377, 379, 387, 390, 397, 421, 422, 439, 449, 472, 473, 509, 527, 540, 542, 543, 571, 587, 660, 668, 673, 679, 737, 810], "ζ = 1": [-81, -72, 17, 77, 85, 85, 87, 90, 91, 93, 104, 108, 108, 111, 113, 117, 132, 133, 140, 145, 169, 169, 181, 189, 213, 216, 226, 241, 244, 249, 250, 268, 280, 287, 289, 292, 326, 349, 350, 353, 359, 368, 379, 392, 394, 397, 399, 404, 411, 442, 444, 460, 481, 517, 538, 542, 552, 572, 581, 581, 660, 662, 673, 685, 725, 809]}, "(0, ζ, 0)": {"ζ = 0": [-73, 0, 0, 0, 54, 73, 84, 94, 96, 103, 106, 115, 122, 123, 131, 133, 139, 146, 152, 163, 168, 168, 177, 186, 190, 196, 227, 238, 241, 260, 264, 271, 283, 298, 298, 304, 311, 331, 348, 357, 363, 366, 368, 380, 383, 387, 387, 398, 437, 457, 464, 481, 484, 494, 506, 511, 519, 538, 577, 593, 659, 662, 663, 690, 745, 811], "ζ = 1/2*": [-75, -34, 24, 47, 57, 62, 85, 92, 95, 95, 99, 103, 114, 121, 122, 127, 134, 149, 152, 154, 161, 165, 180, 198, 199, 222, 226, 236, 244, 248, 252, 266, 280, 297, 305, 323, 332, 334, 341, 359, 364, 367, 372, 380, 384, 394, 399, 407, 412, 441, 453, 455, 486, 490, 521, 534, 550, 567, 572, 588, 658, 667, 674, 677, 736, 810], "ζ = 1": [-81, -72, 17, 77, 85, 85, 87, 90, 91, 93, 104, 108, 108, 111, 113, 117, 132, 133, 140, 145, 169, 169, 181, 189, 213, 216, 226, 241, 244, 249, 250, 268, 280, 287, 289, 292, 326, 349, 350, 353, 359, 368, 379, 392, 394, 397, 399, 404, 411, 442, 444, 460, 481, 517, 538, 542, 552, 572, 581, 581, 660, 662, 673, 685, 725, 809]}, "(0, 0, ζ)": {"ζ = 0": [-72, -71, 0, 0, 0, 73, 84, 88, 94, 96, 104, 106, 122, 123, 131, 133, 133, 146, 147, 152, 163, 168, 176, 186, 190, 196, 222, 238, 241, 255, 264, 281, 298, 298, 304, 311, 326, 330, 331, 348, 357, 363, 366, 368, 387, 387, 398, 433, 434, 442, 457, 464, 481, 484, 494, 511, 538, 547, 571, 577, 593, 662, 690, 718, 745, 811], "ζ = 1/4*": [-71, -70, 30, 35, 62, 77, 86, 87, 93, 95, 106, 106, 117, 125, 129, 130, 138, 152, 153, 155, 157, 159, 169, 179, 187, 210, 211, 239, 250, 257, 257, 288, 292, 298, 309, 314, 326, 332, 337, 339, 351, 355, 362, 383, 386, 388, 397, 422, 439, 443, 455, 459, 485, 491, 496, 518, 532, 550, 557, 567, 614, 656, 694, 717, 754, 805], "ζ = 1/2": [-70, -70, 61, 61, 68, 68, 87, 87, 101, 101, 109, 109, 113, 113, 134, 134, 148, 148, 148, 148, 154, 154, 181, 181, 184, 184, 235, 235, 242, 242, 293, 293, 297, 297, 300, 300, 324, 324, 340, 340, 351, 351, 377, 377, 389, 389, 402, 402, 448, 448, 452, 452, 487, 487, 516, 516, 535, 535, 558, 558, 639, 639, 705, 705, 783, 783]}}, "density_of_states": {"bin_width_cm-1": 50, "percent_of_modes": [2, 9, 14, 10, 7, 8, 7, 11, 6, 5, 6, 3, 2, 4, 1, 1, 1], "percent_imaginary": 3.0}, "mean_frequency_cm-1": null, "zero_point_energy_meV_per_atom": null, "vibrational_entropy_J_per_K_mol_atoms": null, "isochoric_heat_capacity_J_per_K_mol_atoms": null}, "ground_state": {"method": "r²SCAN", "program": "our DFT code", "energy_above_hull_meV_per_atom": 30, "magnetic_order": "antiferromagnetic", "kind_of_order_is_decided_in_this_method": false}, "notes_on_the_results": {"notes": ["There are imaginary modes at 6 of the 6 wavevectors that were calculated. The lowest calculated mode is 81i cm⁻¹ at the zone-boundary point q = (1, 0, 0). It has 81% of its kinetic energy on Gd and 18% on O, and moves the atoms mostly along b. Gd moves furthest. So the crystal would distort at 0 K, unless zero-point motion prevents it. Heat can make such a structure stable, which harmonic phonons can't show.", "The optical frequencies at Γ are without the shift of the longitudinal modes, which takes none above the highest.", "The sums over the modes don't count as values, since they need every mode to be real. With every imaginary mode, which is 3.0% of all, taken as a real one of the same size, the sums over the zone give a mean frequency of 310 cm⁻¹, a zero-point energy of 57.7 meV per atom, and at 298 K an entropy of 24.2 and a heat capacity of 20.1 J/(K·mol of atoms). The lowest gap in the spectrum runs from 718 to 725 cm⁻¹.", "The forces are those of its calculated antiferromagnetic order at 0 K.", "The remaining notes are on the crystal's structure and ground state.", "The magnetic order is undecided, since the lowest states are too close to rank with confidence.", "The gap depends on the order: in r²SCAN and on the same k-points, another state, with a net moment of 7.0 μB per formula unit, has a gap that is 0.06 eV narrower.", "Without a U, the gap in r²SCAN of a compound with moments on an open d shell can be several times too narrow."]}, "run_times": {"this_property": ["Our DFT code, r²SCAN single point, 155 runs (spin-polarised): from 72 s (22 atoms, 256 k-points) to 7.9 min (44 atoms, 128 k-points) on 16 vCPUs, summing to 11 h.", "Our DFT code, PBEsol+U single point, 4 runs (22 atoms, spin-polarised): from 21 s (3×3×3 k-mesh, light settings) to 39 s (45 k-points) on 4 vCPUs (AMD EPYC), summing to 2.0 min.", "Our DFT code, PBEsol+U single point, 2 runs (22 atoms, spin-polarised): 48 s (144 k-points) and 49 s (192 k-points) on 16 vCPUs (AMD EPYC).", "Our DFT code, PBEsol+U search for the lowest filling of the orbitals, 2 runs (22 atoms, 8 k-points, spin-polarised, light settings): 24 s to 3.6 min each on 4 vCPUs (AMD EPYC).", "Our DFT code, PBEsol+U relaxation (22 atoms, 60 k-points, spin-polarised, 6 steps): 41 s on 16 vCPUs (AMD EPYC).", "Our DFT code, PBEsol+U single point with band energies, 2 runs (22 atoms, 144 k-points, spin-polarised): 33 s (bands at 21 k-points) and 96 s (bands at 133 k-points) on 16 vCPUs (AMD EPYC).", "Our DFT code, PBEsol+U DFPT permittivity and Born charges with their ground state (22 atoms, 144 k-points, further k-points of its own for the field's response, spin-polarised): 4.1 min on 16 vCPUs (AMD EPYC).", "phonopy, phonon spectrum and thermal properties from given force constants (22 atoms): 4 s on 4 vCPUs (AMD EPYC).", "phonopy, phonon density of states from given force constants (22 atoms): 2 s on 4 vCPUs (AMD EPYC).", "phonopy, phonon dispersion from given force constants (22 atoms): 1 s on 4 vCPUs (AMD EPYC).", "Together these used 182 vCPU-hours."]}}